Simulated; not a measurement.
{"material": "Fm-3m Rh(100) on P6₃/mmc La(0001)", "family": "joints between two conductors", "design": {"substrate": "La", "film": "Rh", "fit": 1}, "method": "One abrupt interface between two stoichiometric slabs in vacuum, at 0 K, with the film strained to the substrate. Indices are on the axes of each space group's standard setting. Each crystal was relaxed beforehand in r²SCAN+rVV10 in VASP. The learned potential PET-MAD ranked its faces and endings, and with D3 chose the arrangement, and but for magnetic metals and some other magnets set the film's thinning and inner displacements and each slab's far face, which DFT holds as they are. r²SCAN+rVV10 in our DFT code (PAW, 480 eV, dipole correction) relaxed up to 6 Å on each side of the interface, and the same atoms of each slab alone, for up to three pairs of endings. The values are those of the pair with the highest work of separation less the cost of its two cuts, which is the potential's less what the bare slabs gain in DFT.", "check_against_measurements": {"summary": "The works were compared with published values for 30 pairs. The 6 pairs of solid elements, whose values rest on estimated surface energies, were 0.27 J/m² off (root mean square), but the 24 of a metal on a carbide, nitride or boride, mostly measured as liquid drops and then raised by 28% (the median by which the solid metals' calculated surface energies exceed their liquids' measured surface tensions), were 1.3 J/m² too high on average, and their differences hardly beat predicting none (1.15 against 1.26 J/m²). The work functions of 41 faces, nearly all of elements, were 0.31 eV off, and 0.11 eV too low on average. Works between other compounds, and the distance, are unchecked. About a fifth of the library was added after this comparison: most of its magnets, ordered alloys and semimetals, every crystal of over 24 atoms, and those with Pr, Nd or a noble gas.", "properties": {"work of separation": {"bar": "missed, with an error in a change of 1.18 J/m², against a bar of 0.45 and 1.44 for predicting no change", "least_change_taken_as_resolved": "1.45 J/m²"}, "contact potential": {"bar": "missed, with an error in a change of 0.41 eV, against a bar of 0.30 and 0.82 for predicting no change", "least_change_taken_as_resolved": "0.45 eV"}}}, "warnings": ["Nothing tests how far the two crystals would react in time, or whether this interface could be grown. Other faces, endings or oxygen contents can give very different values."], "caution": "Some of these results are doubtful; see the notes after them.", "substrate": {"formula": "La", "space_group": "P6_3/mmc", "lattice_lengths_A": [3.75, 3.75, 11.956], "face": "(0001)", "cells_in_the_ending": 1, "outer_planes_before_relaxing": "La, La at 3.0 Å", "bare_work_function_eV": 3.39}, "film": {"formula": "Rh", "space_group": "Fm-3m", "lattice_lengths_A": [3.795, 3.795, 3.795], "face": "(100)", "cells_in_the_ending": 1, "outer_planes_before_relaxing": "Rh, Rh at 1.9 Å", "note": "The lattice lengths are the unstrained crystal's, and the bare levels the strained film's.", "bare_work_function_eV": 5.17}, "fit": "5 cells of Rh(100) on 3 of La(0001), with [001] along [11-20], in 36.5 Å² and 47 atoms; the film is strained by +2.7% and −1.2% in the plane and −0.5% along its normal", "values": {"work_of_separation_J_per_m2": 4.48, "shortest_distance_across_A": 2.48, "contact_potential_eV": 1.77}, "standard_errors": {}, "definitions": {"work_of_separation_J_per_m2": "The energy to part the interface into two relaxed slabs, with the film still strained.", "shortest_distance_across_A": "The shortest distance between an atom of the substrate and one of the film.", "contact_potential_eV": "The film's work function less the substrate's, on the bare faces that join."}, "search": ["the learned potential PET-MAD, with D3's dispersion, relaxed 32 placings, and has a work of separation of 4.55 J/m² for this one", "La ends, before relaxing and in one cell of its face, in La, La at 3.0 Å"], "other_endings": [], "bonding": "shortest distance across 2.48 Å (Rh–La, the film's atom first); contacts within 1.17 times their covalent radii and 0.7 Å of both atoms' shortest: Rh–La 19.2 per nm² at 2.48–2.99 Å", "structure": {"cell_A": [[3.75, 0.0, 0.0], [-1.875, 9.743, 0.0], [0.0, 0.0, 35.84]], "symbols": "La La La La La La La La La La La La Rh Rh Rh Rh Rh Rh Rh Rh Rh Rh Rh Rh Rh Rh Rh Rh Rh Rh Rh Rh Rh Rh Rh Rh Rh Rh Rh Rh Rh Rh Rh Rh Rh Rh Rh", "substrate_atoms": 12, "positions_from_the_learned_potential_A": [[0.0, 2.16, 6.86], [-1.86, 9.73, 9.63], [0.29, 2.17, 12.47], [1.26, 0.51, 15.66], [1.88, 5.41, 6.86], [1.89, 3.24, 9.63], [2.13, 5.4, 12.38], [-0.49, 3.71, 15.69], [0.0, 8.65, 6.86], [0.01, 6.48, 9.63], [0.24, 8.65, 12.51], [0.96, 7.04, 15.6], [2.03, 7.05, 28.98], [0.15, 7.04, 27.19], [2.02, 7.05, 25.3], [0.15, 7.05, 23.42], [2.03, 7.04, 21.54], [0.18, 7.05, 19.68], [2.08, 7.04, 17.78], [0.15, 1.2, 28.98], [2.02, 1.2, 27.19], [0.15, 1.2, 25.3], [2.02, 1.2, 23.42], [0.14, 1.2, 21.54], [2.0, 1.19, 19.68], [0.1, 1.24, 17.78], [0.15, 8.99, 28.98], [-1.73, 8.99, 27.19], [0.15, 9.0, 25.3], [-1.73, 8.99, 23.42], [0.15, 8.99, 21.54], [-1.71, 9.0, 19.66], [0.18, 8.98, 17.75], [0.15, 5.1, 28.98], [2.02, 5.1, 27.19], [0.15, 5.1, 25.3], [2.02, 5.1, 23.42], [0.15, 5.1, 21.54], [2.03, 5.09, 19.66], [0.17, 5.11, 17.75], [2.03, 3.15, 28.98], [0.15, 3.15, 27.19], [2.02, 3.15, 25.3], [0.15, 3.15, 23.42], [2.02, 3.15, 21.54], [0.12, 3.16, 19.68], [1.97, 3.11, 17.77]], "relaxed_positions_A": [[0.0, 2.16, 6.86], [-1.86, 9.73, 9.63], [0.27, 2.31, 12.59], [1.32, 0.6, 15.8], [1.88, 5.41, 6.86], [1.89, 3.24, 9.63], [2.07, 5.53, 12.64], [-0.5, 3.79, 15.83], [0.0, 8.65, 6.86], [0.01, 6.48, 9.63], [0.19, 8.83, 12.55], [0.8, 7.08, 15.76], [2.03, 7.06, 29.11], [0.16, 7.06, 27.32], [2.03, 7.07, 25.44], [0.16, 7.06, 23.55], [2.05, 7.06, 21.67], [0.18, 7.07, 19.82], [2.09, 7.06, 17.88], [0.16, 1.22, 29.11], [2.03, 1.22, 27.32], [0.16, 1.22, 25.44], [2.03, 1.22, 23.55], [0.15, 1.22, 21.67], [2.01, 1.22, 19.82], [0.1, 1.25, 17.91], [0.16, 9.01, 29.11], [-1.72, 9.01, 27.32], [0.16, 9.01, 25.44], [-1.72, 9.01, 23.55], [0.16, 9.01, 21.66], [-1.71, 9.01, 19.8], [0.19, 9.0, 17.9], [0.16, 5.11, 29.11], [2.03, 5.11, 27.32], [0.16, 5.12, 25.44], [2.03, 5.12, 23.55], [0.17, 5.12, 21.67], [2.04, 5.12, 19.81], [0.2, 5.13, 17.95], [2.03, 3.17, 29.11], [0.16, 3.16, 27.32], [2.03, 3.17, 25.44], [0.16, 3.17, 23.55], [2.02, 3.16, 21.67], [0.14, 3.16, 19.81], [1.97, 3.14, 17.91]], "largest_force_eV_per_A": 0.027}, "notes_on_the_results": {"warnings": ["The joined cell has rearranged, moving an atom of La in La by 3.0 Å, and another search could end elsewhere.", "Alone, the slab of La has rearranged, moving an atom of La by 2.1 Å, much as in the joined cell. Its bare levels are that slab's, and the work is measured against it."]}, "run_times": ["structure search with the learned potential PET-MAD and D3 (47 atoms): 103 s on 16 vCPUs (AMD EPYC).", "r²SCAN+rVV10 relaxation of a slab in our DFT code, 2 runs (35 to 47 atoms): 33 to 125 s each on 16 vCPUs (AMD EPYC).", "r²SCAN+rVV10 single point of a slab in our DFT code, 2 runs (35 to 47 atoms): 92 to 119 s each on 16 vCPUs (AMD EPYC).", "r²SCAN+rVV10 relaxation of a slab in our DFT code (12 atoms): 82 s on 16 vCPUs (AMD EPYC).", "r²SCAN+rVV10 single point of a slab in our DFT code (12 atoms): 50 s on 16 vCPUs (AMD EPYC)."]}